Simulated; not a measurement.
{"series": "F*, on the clean faces of conductors", "what_changes": "the face", "about": "These values are gathered from the members' own records, and the series may have further members that aren't given here. A pair of members is compared in the methods that have both. The methods disagree on it if two put it in opposite orders, each by more than any stated margin, and it's otherwise too close to tell if one is within that margin. Signs are counted likewise. A percentage is null where the mean size is within the margin. Agreement between methods doesn't show that they're right.", "quantities": [{"quantity": "the energy of F(g) → F*, in eV", "methods_and_checks": ["Plane-wave PAW DFT. rev-vdW-DF2 made the structures and vibrations, from starts that learned potentials proposed, and r²SCAN+rVV10, optB88-vdW and RPBE are single points on those structures. optB88-vdW is close kin to rev-vdW-DF2, so their agreement shows little, and RPBE has no dispersion, so it binds large fragments too weakly. A star marks what is adsorbed. Each fragment is alone in its cell on a clean face, where a film that grows is crowded and rough. Energies are electronic, with no zero-point energy unless they say so. Against 9 binding energies of H, O and small molecules on Ru, Rh and Ir, derived from measurements, the mean absolute error was 0.33 eV (29% of the mean size) in rev-vdW-DF2, 0.49 (43%) in r²SCAN+rVV10, 0.33 (29%) in optB88-vdW and 0.29 (25%) in RPBE. In rev-vdW-DF2, all of them were too strong. RPBE's error is mostly that of NH₃ and two alkanes, which it binds too weakly or not at all. In rev-vdW-DF2, 7 differences between them of over 0.2 eV (0.61 on average) were 25% off, and 100% had the right sign. So rev-vdW-DF2 missed our pass mark (0.2 eV and 25%, with differences under 50% off and 85% right in sign). Trends between faces are barely tested. No measured case had a halogen, a precursor or a large ligand, or was on Mo or a compound."], "members": [{"member": "Al₃Ta(110)", "rev-vdW-DF2": -5.58, "r²SCAN+rVV10": -5.42, "optB88-vdW": -5.59, "RPBE": -5.12}, {"member": "Al₃Ti(110)", "rev-vdW-DF2": -5.39, "r²SCAN+rVV10": -5.25, "optB88-vdW": -5.4, "RPBE": -4.92}, {"member": "C49-TiSi₂(021)", "rev-vdW-DF2": -5.22, "r²SCAN+rVV10": -5.14, "optB88-vdW": -5.19, "RPBE": -4.7}, {"member": "C54-TiSi₂(111)", "rev-vdW-DF2": -5.02, "r²SCAN+rVV10": -4.85, "optB88-vdW": -5.01, "RPBE": -4.68}, {"member": "C54-TiSi₂(131)", "rev-vdW-DF2": -5.89, "r²SCAN+rVV10": -5.74, "optB88-vdW": -5.9, "RPBE": -5.46}, {"member": "Co(0001)", "rev-vdW-DF2": -4.41, "r²SCAN+rVV10": -4.57, "optB88-vdW": -4.39, "RPBE": -3.87}, {"member": "CoAl(110)", "rev-vdW-DF2": -4.75, "r²SCAN+rVV10": -4.68, "optB88-vdW": -4.76, "RPBE": -4.2}, {"member": "CoSi(100)", "rev-vdW-DF2": -5.02, "r²SCAN+rVV10": -4.94, "optB88-vdW": -5.02, "RPBE": -4.6}, {"member": "CoSi₂(110)", "rev-vdW-DF2": -5.08, "r²SCAN+rVV10": -4.98, "optB88-vdW": -5.07, "RPBE": -4.6}, {"member": "CoSi₂(111)", "rev-vdW-DF2": -4.98, "r²SCAN+rVV10": -4.88, "optB88-vdW": -4.96, "RPBE": -4.53}, {"member": "CsCl-type RuSi(110)", "rev-vdW-DF2": -4.7, "r²SCAN+rVV10": -4.51, "optB88-vdW": -4.8, "RPBE": -4.31}, {"member": "Cu(111)", "rev-vdW-DF2": -4.07, "r²SCAN+rVV10": -4.13, "optB88-vdW": -4.05, "RPBE": -3.51}, {"member": "D0₂₃-ZrAl₃(110)", "rev-vdW-DF2": -5.79, "r²SCAN+rVV10": -5.68, "optB88-vdW": -5.78, "RPBE": -5.3}, {"member": "HfN(100)", "rev-vdW-DF2": -6.32, "r²SCAN+rVV10": -6.39, "optB88-vdW": -6.38, "RPBE": -5.99}, {"member": "Ir(100)", "rev-vdW-DF2": -3.89, "r²SCAN+rVV10": -3.84, "optB88-vdW": -3.87, "RPBE": -3.37}, {"member": "Ir(111)", "rev-vdW-DF2": -3.64, "r²SCAN+rVV10": -3.52, "optB88-vdW": -3.62, "RPBE": -3.18}, {"member": "Ir(211)", "rev-vdW-DF2": -4.25, "r²SCAN+rVV10": -4.19, "optB88-vdW": -4.22, "RPBE": -3.79}, {"member": "IrAl(110)", "rev-vdW-DF2": -4.53, "r²SCAN+rVV10": -4.27, "optB88-vdW": -4.59, "RPBE": -4.11}, {"member": "IrSi(011)", "rev-vdW-DF2": -5.52, "r²SCAN+rVV10": -5.49, "optB88-vdW": -5.48, "RPBE": -5.1}, {"member": "MnP-type RhSi(011)", "rev-vdW-DF2": -5.49, "r²SCAN+rVV10": -5.41, "optB88-vdW": -5.49, "RPBE": -5.09}, {"member": "Mo(110)", "rev-vdW-DF2": -5.18, "r²SCAN+rVV10": -5.14, "optB88-vdW": -5.18, "RPBE": -4.61}, {"member": "Mo(111)", "rev-vdW-DF2": -5.37, "r²SCAN+rVV10": -5.23, "optB88-vdW": -5.37, "RPBE": -5.02}, {"member": "Mo(321)", "rev-vdW-DF2": -5.81, "r²SCAN+rVV10": -5.81, "optB88-vdW": -5.79, "RPBE": -5.36}, {"member": "Mo₃Si(110)", "rev-vdW-DF2": -5.09, "r²SCAN+rVV10": -4.92, "optB88-vdW": -5.08, "RPBE": -4.7}, {"member": "Mo₅Si₃(110)", "rev-vdW-DF2": -5.05, "r²SCAN+rVV10": -4.92, "optB88-vdW": -5.02, "RPBE": -4.62}, {"member": "NbSi₂(10-12)", "rev-vdW-DF2": -5.16, "r²SCAN+rVV10": -5.08, "optB88-vdW": -5.13, "RPBE": -4.64}, {"member": "NiAl(100)", "rev-vdW-DF2": -6.03, "r²SCAN+rVV10": -5.97, "optB88-vdW": -6.06, "RPBE": -5.6}, {"member": "NiAl(110)", "rev-vdW-DF2": -4.89, "r²SCAN+rVV10": -4.67, "optB88-vdW": -4.92, "RPBE": -4.44}, {"member": "NiSi(010)", "rev-vdW-DF2": -5.47, "r²SCAN+rVV10": -5.46, "optB88-vdW": -5.44, "RPBE": -4.99}, {"member": "NiSi(111)", "rev-vdW-DF2": -5.65, "r²SCAN+rVV10": -5.63, "optB88-vdW": -5.64, "RPBE": -5.22}, {"member": "NiSi₂(111)", "rev-vdW-DF2": -5.41, "r²SCAN+rVV10": -5.35, "optB88-vdW": -5.4, "RPBE": -5.01}, {"member": "Ni₂Al₃(10-11)", "rev-vdW-DF2": -6.0, "r²SCAN+rVV10": -5.9, "optB88-vdW": -6.01, "RPBE": -5.56}, {"member": "Pt(111)", "rev-vdW-DF2": -3.12, "r²SCAN+rVV10": -3.01, "optB88-vdW": -3.08, "RPBE": -2.67}, {"member": "PtSi(011)", "rev-vdW-DF2": -5.69, "r²SCAN+rVV10": -5.71, "optB88-vdW": -5.66, "RPBE": -5.3}, {"member": "Rh(100)", "rev-vdW-DF2": -4.03, "r²SCAN+rVV10": -3.99, "optB88-vdW": -4.02, "RPBE": -3.53}, {"member": "Rh(111)", "rev-vdW-DF2": -3.77, "r²SCAN+rVV10": -3.75, "optB88-vdW": -3.74, "RPBE": -3.23}, {"member": "Rh(211)", "rev-vdW-DF2": -4.31, "r²SCAN+rVV10": -4.25, "optB88-vdW": -4.28, "RPBE": -3.85}, {"member": "RhAl(110)", "rev-vdW-DF2": -4.72, "r²SCAN+rVV10": -4.56, "optB88-vdW": -4.76, "RPBE": -4.29}, {"member": "Ru(0001)", "rev-vdW-DF2": -4.28, "r²SCAN+rVV10": -4.22, "optB88-vdW": -4.25, "RPBE": -3.74}, {"member": "RuAl(100)", "rev-vdW-DF2": -5.93, "r²SCAN+rVV10": -5.72, "optB88-vdW": -5.96, "RPBE": -5.56}, {"member": "RuAl(110)", "rev-vdW-DF2": -4.77, "r²SCAN+rVV10": -4.58, "optB88-vdW": -4.78, "RPBE": -4.18}, {"member": "TaSi₂(10-12)", "rev-vdW-DF2": -5.09, "r²SCAN+rVV10": -4.93, "optB88-vdW": -5.09, "RPBE": -4.71}, {"member": "TiN(100)", "rev-vdW-DF2": -5.52, "r²SCAN+rVV10": -5.54, "optB88-vdW": -5.56, "RPBE": -5.14}, {"member": "Ti₅Si₃(0001)", "note": "It has no spin in r²SCAN+rVV10, which would make the slab a stronger magnet. Its energy includes rev-vdW-DF2's change with spin less the clean slab's, of -0.04 eV. It had the program's warning on its electronic state: changed order, unconfirmed state.", "rev-vdW-DF2": -6.5, "r²SCAN+rVV10": -6.45, "optB88-vdW": -6.47, "RPBE": -5.81}, {"member": "W(110)", "rev-vdW-DF2": -5.08, "r²SCAN+rVV10": -5.0, "optB88-vdW": -5.06, "RPBE": -4.53}, {"member": "ZrSi₂(021)", "rev-vdW-DF2": -5.38, "r²SCAN+rVV10": -5.29, "optB88-vdW": -5.34, "RPBE": -4.86}, {"member": "hexagonal MoSi₂(10-11)", "rev-vdW-DF2": -5.12, "r²SCAN+rVV10": -5.02, "optB88-vdW": -5.12, "RPBE": -4.66}, {"member": "tetragonal MoSi₂(110)", "rev-vdW-DF2": -4.95, "r²SCAN+rVV10": -4.77, "optB88-vdW": -4.95, "RPBE": -4.48}, {"member": "tetragonal MoSi₂(112)", "rev-vdW-DF2": -5.61, "r²SCAN+rVV10": -5.55, "optB88-vdW": -5.6, "RPBE": -5.22}, {"member": "tetragonal WSi₂(112)", "rev-vdW-DF2": -5.66, "r²SCAN+rVV10": -5.61, "optB88-vdW": -5.63, "RPBE": -5.26}, {"member": "β-Mo₂N(001)", "rev-vdW-DF2": -5.33, "r²SCAN+rVV10": -5.29, "optB88-vdW": -5.33, "RPBE": -4.89}, {"member": "γ-TiAl(110)", "rev-vdW-DF2": -5.36, "r²SCAN+rVV10": -5.18, "optB88-vdW": -5.37, "RPBE": -4.86}, {"member": "δ-Ni₂Si(100)", "rev-vdW-DF2": -4.71, "r²SCAN+rVV10": -4.58, "optB88-vdW": -4.71, "RPBE": -4.26}, {"member": "ε-TaN(10-11)", "rev-vdW-DF2": -6.26, "r²SCAN+rVV10": -6.23, "optB88-vdW": -6.28, "RPBE": -5.84}, {"member": "η₂-CuAl(001)", "rev-vdW-DF2": -5.81, "r²SCAN+rVV10": -5.66, "optB88-vdW": -5.85, "RPBE": -5.4}, {"member": "θ-CuAl₂(001)", "rev-vdW-DF2": -5.63, "r²SCAN+rVV10": -5.46, "optB88-vdW": -5.67, "RPBE": -5.24}, {"member": "θ-CuAl₂(101)", "rev-vdW-DF2": -5.44, "r²SCAN+rVV10": -5.37, "optB88-vdW": -5.45, "RPBE": -5.03}], "agreement": {"margin": 0.05, "all methods but RPBE": {"on_each_member's_sign": {"agree": 57, "disagree": 0}, "on_each_pair's_order": {"agree": 1471, "disagree": 10, "too_close_to_tell": 115}}, "all methods": {"on_each_member's_sign": {"agree": 57, "disagree": 0}, "on_each_pair's_order": {"agree": 1441, "disagree": 32, "too_close_to_tell": 123}}, "r²SCAN+rVV10 against rev-vdW-DF2": {"on_each_member's_sign": {"agree": 57, "disagree": 0}, "on_each_pair's_order": {"agree": 1486, "disagree": 7, "too_close_to_tell": 103}, "mean_difference": 0.0884, "mean_absolute_difference_as_percent_of_the_mean_size": 1.9, "mean_absolute_difference_in_changes_between_members_as_percent_of_their_mean_size": 11.0}, "optB88-vdW against rev-vdW-DF2": {"on_each_member's_sign": {"agree": 57, "disagree": 0}, "on_each_pair's_order": {"agree": 1506, "disagree": 0, "too_close_to_tell": 90}, "mean_difference": 0.00175, "mean_absolute_difference_as_percent_of_the_mean_size": 0.4, "mean_absolute_difference_in_changes_between_members_as_percent_of_their_mean_size": 4.0}, "RPBE against rev-vdW-DF2": {"on_each_member's_sign": {"agree": 57, "disagree": 0}, "on_each_pair's_order": {"agree": 1479, "disagree": 11, "too_close_to_tell": 106}, "mean_difference": 0.456, "mean_absolute_difference_as_percent_of_the_mean_size": 8.9, "mean_absolute_difference_in_changes_between_members_as_percent_of_their_mean_size": 9.7}}}]}